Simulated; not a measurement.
{"formula": "ScZr4", "space_group": "Imma", "property": "electric field gradients and quadrupole couplings", "method": {"name": "r²SCAN", "program": "dft", "known_error": "In our tests on 74 crystals, 83 quadrupole couplings of various elements lay typically 10% from the measured ones, and within 25% four times in five, though small ones can be far off."}, "notes": ["The gradients are for atoms at rest. Vzz is the tensor's principal value of largest size. A coupling is the size of eQVzz/h, for the isotope's tabulated quadrupole moment Q (Stone, IAEA, INDC(NDS)-0833, 2021). A site's number counts its element's sites in the structure's order."], "caution": "Some of these results are doubtful; see the notes after them.", "values": {"sites": {"Sc": {"Vzz_1e21_V_per_m2": 1.44, "asymmetry": 0.69, "Vzz_axis": "along c (towards a neighbouring Zr)", "isotope": "45Sc", "quadrupole_coupling_size_MHz": 7.67, "highest_NQR_line_MHz": 1.56}, "Zr1": {"Vzz_1e21_V_per_m2": 7.92, "asymmetry": 0.15, "isotope": "91Zr", "quadrupole_coupling_size_MHz": 33.7, "highest_NQR_line_MHz": 10.1}, "Zr2": {"Vzz_1e21_V_per_m2": 3.45, "asymmetry": 0.45, "isotope": "91Zr", "quadrupole_coupling_size_MHz": 14.7, "highest_NQR_line_MHz": 4.24}, "Zr3": {"Vzz_1e21_V_per_m2": -6.08, "asymmetry": 0.31, "isotope": "91Zr", "quadrupole_coupling_size_MHz": 25.9, "highest_NQR_line_MHz": 7.61}}}, "structure": {"cell": {"a": 4.957, "b": 6.336, "c": 14.893}, "sites": [["Sc", "4e", 0, 0.25, 0.3921], ["Zr", "4a", 0, 0, 0], ["Zr", "4e", 0, 0.25, 0.604], ["Zr", "8h", 0, 0.0042, 0.7978]], "relaxed_in": "r²SCAN", "starting_structure": "a calculated one from the Alexandria database"}, "ground_state": {"method": "r²SCAN", "program": "dft", "energy_above_hull_meV_per_atom": 50, "magnetic_order": "none"}, "notes_on_the_results": {"notes": ["At Zr1, Zr2 and Zr3, a coarser mesh of k-points may change the gradient by up to a quarter, or by 0.04 × 10²¹ V/m² where it is small."]}, "run_times": {"this_property": ["r²SCAN single point with electric field gradients, 2 runs (10 atoms): 15 s (960 k-points) and 28 s (2,000 k-points) on 16 vCPUs (AMD EPYC)."]}}